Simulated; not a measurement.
{"material": "amorphous Zn₆₀Sn₃₀In₁₀ oxide", "family": "amorphous oxide semiconductors", "design": {"base": "Zn", "second": "In", "second_percent": 10, "third": "Sn", "third_percent": 30, "fourth": null, "fourth_percent": 0}, "nominal_atomic_percent": {"In": 4.26, "O": 57.45, "Sn": 12.77, "Zn": 25.53}, "method": "One cell of this glass, which learned potentials quenched from the melt and DFT then relaxed. One cell's values scatter about the glass's. Springs kept the hot anions from pairing. So fast a quench leaves more disorder than a real glass has, and the composition may really crystallise or unmix. VASP then calculated the cells in r²SCAN+rVV10 at one k-point, without spin. A cell counts as relaxed if no force is over 0.15 eV/Å. A learned potential proposes how the ions follow a strain or a field, and directions in which it slides are pinned. That can leave one cell's modulus a fifth too high. The moduli are Voigt's averages, an upper bound. Neighbours are counted within 1.32 times the cation's usual distance to its three nearest anions, and their means are over the cations. The mean bond length averages each kind of bond's median. The formation energy is from the elements' crystals and molecules, whose runs had their own cutoff and k-meshes, with no correction. The electrons' responses are plain r²SCAN's. ε∞ is from our DFT code, by perturbation theory on a 3×3×3 mesh, with the cells as VASP had relaxed them. The ions' part of κ is VASP's, with Born charges from a finite field at one k-point. The spectrum is VASP's, of independent electrons on a 3×3×3 mesh, with the empty bands raised by HSE06's shift. Tauc's line is fitted where α is 30,000 to 200,000 per cm, and no gap is given where it ends well below the cells' lowest transitions. The index is at 633 nm, from our DFT code's ε∞, with that spectrum's dispersion.", "check_against_measurements": {"summary": "Against measurements on dense films and bulk glasses of oxides and oxynitrides, this method's mean error, and its root-mean-square error in a change, were: density 1% low and 5% (45 cases); Young's modulus 18% low and 21% (29 cases); index 1% high and 3% (34 cases); dielectric constant κ 3% low and 37% (76 cases); Tauc gap 13% low and 23% (31 cases, and 1 with no value). Over amorphous materials of all sorts, they were 1% high and 2% for 50 bond lengths, and 1% high and 13% for 53 coordination numbers. No formation energy or thermal conductivity was compared. Those cases had ε∞ from VASP's finite field at one k-point, so the index and κ with our DFT code's ε∞ haven't been compared with measurements.", "properties": {"density": {"bar": "met", "least_change_taken_as_resolved": "12%"}, "Young's modulus": {"bar": "missed, with an error in a change of 21% (23% among films), against a bar of 11% and 64% for predicting no change", "least_change_taken_as_resolved": "26%"}, "refractive index": {"bar": "missed, with an error in a change of 4.1% among films, against a bar of 3.5% and 19% for predicting no change", "least_change_taken_as_resolved": "7%"}, "dielectric constant κ": {"bar": "missed, with an error in a change of 37% (45% among films), against a bar of 15% and 90% for predicting no change", "least_change_taken_as_resolved": "57%"}, "mean bond length": {"bar": "missed, with an error in a change of 2.7% among films, against a bar of 2% and 22% for predicting no change", "least_change_taken_as_resolved": "4%"}, "mean coordination number": {"bar": "missed, with an error in a change of 13% (15% among films), against a bar of 10% and 69% for predicting no change", "least_change_taken_as_resolved": "17%"}}}, "atoms_in_the_cell": {"In": 4, "O": 57, "Sn": 13, "Zn": 25}, "density_g_per_cm3": 6.01, "youngs_modulus_gpa": 92.646, "mean_coordination": 4.81, "mean_bond_length_angstrom": 2.035, "formation_energy_ev_per_atom": -1.624, "static_dielectric_constant": 13.679, "refractive_index": 2.138, "bulk_modulus_gpa": 97.672, "shear_modulus_gpa": 34.52, "electronic_dielectric_constant": 4.289, "hse06_gap_between_levels_at_gamma_ev": 2.248, "failures": [], "structure_from_the_learned_potential": {"cubic_cell_side_angstrom": 10.787, "positions_angstrom": {"In": [[0.462, 8.123, 8.09], [7.664, 2.671, 9.657], [7.411, 5.418, 1.888], [4.085, 5.513, 5.854]], "O": [[1.377, 4.544, 0.011], [2.054, 5.125, 5.595], [0.245, 5.535, 3.363], [5.37, 1.071, 6.279], [9.804, 4.706, 8.383], [7.219, 2.133, 0.846], [6.154, 8.699, 3.851], [4.238, 8.759, 9.542], [2.114, 6.905, 1.523], [9.424, 4.966, 1.131], [10.415, 1.828, 8.031], [7.188, 0.771, 8.902], [4.556, 0.862, 10.139], [1.734, 3.783, 8.211], [7.896, 2.113, 5.724], [3.871, 1.995, 1.968], [6.467, 10.193, 0.622], [3.885, 10.144, 4.349], [9.585, 2.41, 10.565], [8.077, 7.422, 9.33], [4.424, 8.183, 1.893], [10.524, 0.696, 5.564], [1.477, 9.408, 6.596], [7.561, 10.058, 5.705], [7.378, 6.655, 6.902], [2.628, 1.193, 7.501], [8.225, 3.724, 3.147], [10.289, 7.679, 1.773], [9.561, 10.025, 0.242], [10.169, 8.697, 4.161], [2.107, 8.01, 4.005], [4.813, 3.607, 5.227], [0.43, 2.774, 2.579], [7.146, 3.73, 7.901], [10.485, 3.934, 5.497], [6.154, 9.154, 7.914], [2.765, 4.243, 2.664], [1.98, 9.572, 0.858], [1.052, 9.967, 9.045], [7.895, 6.281, 3.903], [3.958, 3.549, 9.802], [1.346, 10.615, 3.206], [9.079, 1.124, 2.603], [7.218, 4.828, 10.279], [1.765, 6.477, 8.161], [4.741, 7.61, 5.901], [7.709, 7.547, 1.431], [5.498, 4.612, 1.792], [6.129, 0.991, 3.287], [10.532, 6.774, 6.412], [1.56, 1.732, 10.566], [9.62, 9.404, 7.493], [2.295, 2.173, 4.602], [4.398, 5.73, 7.934], [0.002, 7.17, 10.093], [4.521, 6.133, 3.826], [3.956, 6.179, 10.649]], "Sn": [[5.745, 10.207, 9.508], [9.386, 2.969, 1.66], [3.075, 1.836, 9.299], [4.097, 8.083, 3.955], [9.191, 8.091, 0.06], [0.408, 5.959, 1.107], [1.375, 3.925, 4.084], [0.575, 5.098, 7.088], [0.699, 0.272, 7.425], [3.192, 8.139, 0.309], [5.838, 10.537, 4.797], [7.96, 5.541, 8.463], [2.842, 5.19, 9.25]], "Zn": [[7.944, 8.475, 7.596], [0.188, 3.174, 9.446], [9.674, 2.37, 6.357], [2.146, 2.988, 1.238], [1.015, 8.815, 2.405], [4.839, 7.667, 7.911], [4.576, 3.451, 3.207], [8.872, 7.795, 3.173], [2.946, 0.846, 3.126], [10.727, 0.998, 3.636], [5.517, 1.267, 1.306], [3.628, 1.915, 5.937], [0.538, 7.105, 4.692], [5.349, 4.634, 10.615], [8.216, 0.383, 0.918], [7.697, 1.935, 3.815], [6.641, 7.119, 5.169], [9.501, 9.731, 5.565], [3.765, 5.797, 2.009], [9.273, 4.987, 4.329], [1.813, 9.794, 4.863], [7.395, 0.625, 7.053], [6.297, 3.054, 6.313], [0.658, 10.675, 10.742], [6.252, 8.739, 1.847]]}}, "structure_relaxed_by_dft": {"cubic_cell_side_angstrom": 10.792, "positions_angstrom": {"In": [[0.478, 8.138, 8.093], [7.695, 2.664, 9.654], [7.412, 5.414, 1.891], [4.078, 5.52, 5.854]], "O": [[1.381, 4.541, 0.008], [2.048, 5.134, 5.598], [0.24, 5.542, 3.36], [5.365, 1.068, 6.285], [9.795, 4.71, 8.379], [7.227, 2.138, 0.838], [6.151, 8.701, 3.851], [4.263, 8.748, 9.557], [2.11, 6.906, 1.527], [9.427, 4.969, 1.127], [10.393, 1.824, 8.048], [7.191, 0.771, 8.905], [4.57, 0.84, 10.144], [1.71, 3.8, 8.2], [7.902, 2.115, 5.738], [3.875, 1.996, 1.963], [6.486, 10.186, 0.617], [3.882, 10.156, 4.336], [9.603, 2.407, 10.577], [8.093, 7.432, 9.327], [4.417, 8.18, 1.889], [10.532, 0.708, 5.571], [1.491, 9.417, 6.61], [7.563, 10.058, 5.71], [7.382, 6.653, 6.905], [2.61, 1.212, 7.507], [8.224, 3.723, 3.152], [10.291, 7.68, 1.772], [9.567, 10.03, 0.242], [10.169, 8.705, 4.156], [2.108, 8.023, 4.013], [4.811, 3.609, 5.237], [0.432, 2.785, 2.578], [7.137, 3.73, 7.913], [10.489, 3.947, 5.499], [6.174, 9.147, 7.914], [2.77, 4.255, 2.673], [1.997, 9.584, 0.87], [1.066, 9.979, 9.065], [7.894, 6.283, 3.903], [3.953, 3.532, 9.783], [1.345, 10.625, 3.209], [9.091, 1.128, 2.608], [7.216, 4.829, 10.293], [1.772, 6.489, 8.168], [4.736, 7.626, 5.907], [7.709, 7.54, 1.428], [5.502, 4.608, 1.799], [6.139, 0.981, 3.289], [10.536, 6.798, 6.421], [1.562, 1.733, 10.58], [9.638, 9.429, 7.491], [2.287, 2.183, 4.598], [4.398, 5.719, 7.928], [0.009, 7.17, 10.095], [4.528, 6.135, 3.832], [3.948, 6.164, 10.65]], "Sn": [[5.767, 10.197, 9.512], [9.389, 2.972, 1.664], [3.08, 1.799, 9.317], [4.097, 8.087, 3.954], [9.199, 8.095, 0.063], [0.409, 5.957, 1.107], [1.373, 3.936, 4.083], [0.564, 5.114, 7.09], [0.679, 0.269, 7.439], [3.183, 8.134, 0.303], [5.835, 10.539, 4.803], [7.95, 5.544, 8.478], [2.844, 5.182, 9.24]], "Zn": [[7.966, 8.481, 7.582], [0.194, 3.174, 9.452], [9.683, 2.387, 6.362], [2.154, 2.997, 1.242], [1.003, 8.826, 2.409], [4.842, 7.668, 7.915], [4.581, 3.458, 3.214], [8.867, 7.798, 3.165], [2.955, 0.837, 3.118], [10.746, 1.023, 3.644], [5.527, 1.274, 1.308], [3.62, 1.93, 5.94], [0.538, 7.114, 4.69], [5.344, 4.599, 10.63], [8.221, 0.381, 0.932], [7.704, 1.932, 3.828], [6.643, 7.122, 5.17], [9.5, 9.76, 5.546], [3.774, 5.802, 2.003], [9.271, 4.987, 4.332], [1.818, 9.809, 4.871], [7.415, 0.631, 7.057], [6.297, 3.049, 6.321], [0.658, 10.685, 10.771], [6.25, 8.734, 1.844]]}}, "run_times": ["r²SCAN response to a field in our DFT code, 4 runs (99 to 101 atoms): 30 to 33 s each on one H100."]}